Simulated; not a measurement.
{"formula": "CsLiTeBr6", "space_group": "P312", "property": "effective masses", "method": {"name": "r²SCAN+rVV10 without spin–orbit coupling or phonons, as the bare bands' conductivity masses, averaged over each edge's carriers at 300 K", "program": "The DFT code and BoltzTraP2 26.3.1"}, "notes": ["A carrier's mass is the harmonic mean over directions.", "The distance to the next band is the least at one k-point, among the states within 0.1 eV of the edge.", "Spin–orbit coupling on its heavy atoms can change the masses markedly.", "Coordinates of k are in the reciprocal axes of the conventional cell.", "The remaining notes are on the crystal's structure and ground state.", "The gap of a halide in r²SCAN+rVV10 is typically 25 to 35% too narrow, by our tests.", "With spin–orbit coupling a gap in r²SCAN+rVV10 is usually too narrow, so it needn't be nearer the real one than the gap without."], "caution": "Some of these results are doubtful; see the notes after them.", "values": {"electron_mass_mₑ": 3.1, "electron_masses_by_direction_mₑ": {"in the ab plane": 3.4, "along c": 2.6}, "electron_density_of_states_mass_mₑ": 4.1, "effective_density_of_conduction_states_at_300_K_per_cm3": 2.1e+20, "conduction_bottom_at": "near k = (0.33, 0.33, 0.3)", "distance_to_the_next_conduction_band_eV": 0.14, "hole_mass_mₑ": 13, "hole_masses_by_direction_mₑ": {"in the ab plane": 11, "along c": 25}, "hole_density_of_states_mass_mₑ": 19, "effective_density_of_valence_states_at_300_K_per_cm3": 2.1e+21, "valence_top_at": "near k = (0.28, −0.11, 0.47)", "distance_to_the_next_valence_band_eV": 0.35}, "structure": {"cell": {"a": 6.945, "c": 8.165}, "sites": [["Cs", "1a", 0, 0, 0], ["Li", "1d", "1/3", "2/3", 0.5], ["Te", "1f", "2/3", "1/3", 0.5], ["Br", "6l", 0.3626, -0.0011, 0.6916]], "relaxed_in": "r²SCAN+rVV10", "starting_structure": "a calculated one from the Alexandria database"}, "ground_state": {"method": "r²SCAN+rVV10", "program": "dft", "energy_above_hull_meV_per_atom": 72, "magnetic_order": "none"}, "notes_on_the_results": {"on_the_method": {"known_error": "We have no test on bands as narrow as its electrons' and holes', whose masses depend strongly on the functional, and whose real carriers often hop as small polarons."}}, "run_times": {"this_property": ["r²SCAN+rVV10 single point with band energies, 3 runs (9 atoms, 48 k-points): from 11 s (bands at 1 k-point) to 23 s (bands at 27 k-points) on 4 vCPUs (Intel Xeon), summing to 48 s.", "r²SCAN+rVV10 single point with band energies, 3 runs (9 atoms, 48 k-points): from 10 s (bands at 173 k-points) to 26 s (bands at 320 k-points) on 16 vCPUs, summing to 52 s.", "BoltzTraP2, band interpolation and Boltzmann transport (9 atoms, 6 bands, 171 irreducible k-points): 5 s on 4 vCPUs (AMD EPYC).", "Together these used 17 vCPU-minutes."]}}